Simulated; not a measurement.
{"formula": "MoMnP", "space_group": "P-62m", "property": "magnetocrystalline anisotropy and orbital moments", "method": {"name": "r²SCAN with spin–orbit coupling, in the projected form, by second variation, summed by tetrahedra, without the spins' canting", "program": "dft", "known_error": "On 20 ferromagnetic metals in our tests, given their measured structures and orders, it had the measured easy direction for 16 and the anisotropy constant within a factor of two for 10, but another order can reverse its sign. r²SCAN has no unique form for spins that can tilt. On 60 random magnets with small cells, in the DFT code but with smearing, older PAW data and coarser k-meshes, the spin–orbit part in its multicollinear form, which we trust less, differed from the projected form's by a median of 21%, and had the other sign for 6."}, "notes": ["The anisotropy is for 0 K, and includes the dipolar energy. We haven't tested the orbital moments against measurements.", "An element's sites are numbered as they come in the structure.", "The remaining notes are on the crystal's structure and ground state.", "r²SCAN can give a metal moments that are too large, or that the real one lacks, and can choose the wrong order."], "caution": "The crystal's structure or ground state is in some doubt; see the notes after the results.", "structure": {"cell": {"a": 6.039, "c": 3.64}, "sites": [["Mo", "3f", 0.4093, 0, 0], ["Mn", "3g", 0.7515, 0, 0.5], ["P", "1a", 0, 0, 0], ["P", "2d", "1/3", "2/3", 0.5]], "relaxed_in": "r²SCAN", "starting_structure": "a calculated one from the Alexandria database"}, "values": {"anisotropy_constant_MJ_per_m3": 0.35, "anisotropy_energy_meV_per_magnetic_atom": 0.085, "easy_axis": "c", "hard_axis": "a", "direction_is_clear_of_the_k_point_error": true, "orbital_moments_μB": {"spins along c": {"Mo": -0.001, "Mn": 0.04}, "spins along [120]": {"Mo": -0.008, "Mn": 0.035}}}, "ground_state": {"method": "r²SCAN", "program": "dft", "energy_above_hull_meV_per_atom": 21, "magnetic_order": "antiferromagnetic"}, "notes_on_the_results": {"notes": ["In the calculated order, spins are parallel out to 3.64 Å, and opposed in 2/3 of the Mn–Mn pairs at 4.00 Å and in none at 4.47 Å. The real crystal's pattern can be another.", "Spin–orbit coupling is added to the collinear state by second variation. In r²SCAN the spin moments within atomic spheres are Mo ±0.26 and ±0.23; Mn ±2.54 and ±2.49; P1 ±0.05 μB.", "The easiest direction is c. Spins along [120] cost 0.085 meV per magnetic atom more, and along a, the hardest, 0.136. The barrier between the first two is K = 0.354 MJ/m³, to within about 0.023 from the k-points and how they are summed. The order has less symmetry than the crystal, and this is for the domain whose spins are reversed by the shortest step along [110] and kept by that along a.", "In meV per magnetic atom, the energy along [120] less that along c is made of +0.047 from spin–orbit coupling in second variation with smearing, −0.011 from removing the smearing and +0.048 from the dipolar fields between the atoms (without a sample's shape). Half the change in each element's spin–orbit energy is Mo −0.025, Mn +0.075, P −0.001. That splits what two elements cause together equally between them, and would add up to the first part if second order were exact.", "Orbital moments are means over a site's atoms, projected on orthogonalised (Löwdin) atomic orbitals, in second variation, and positive where parallel to the atom's spin.", "The dipolar part is summed over the spin density of the run without spin–orbit coupling. It leaves out each atom's field on itself, taking an atom to be all the points that lie nearest to it. With touching spheres as the atoms, it would be +0.052 meV per magnetic atom, in place of +0.048.", "In its projected form, r²SCAN sees the spin density only along the direction that is being tested, so a tilt of the spins away from that direction has no exchange field. Symmetry lets the spins cant when they lie along some of these directions. The projected form leaves out the energy of that canting, which can exceed the whole anisotropy, and reverse its sign.", "The finest k-mesh has 1,296 points. The directions' energies are summed on it by tetrahedra, which have no smearing but converge more slowly with the k-mesh. The density, the spin and orbital moments and the elements' shares have a Gaussian smearing of 0.1 eV. The PAW data and the cutoff, of 528 eV, are the defaults of the DFT code.", "The remaining notes are on the crystal's structure and ground state.", "Another structure of this formula, one built by analogy with a form of MoFeP, in space group Pnma, lies 12 meV per atom below the crystal.", "A non-collinear magnetic order, of which none was calculated, is likely to be lower.", "In its magnetic order, a distortion strains the crystal by up to 0.4% and shifts atoms by up to 0.02 Å, which is averaged out in the structure that is given."]}, "run_times": {"this_property": ["r²SCAN single point (18 atoms, 162 k-points, spin-polarised): 25 s on 8 vCPUs (Intel Xeon).", "NumPy and SciPy, dipolar sum over the spin density: 4 s on 8 vCPUs (Intel Xeon).", "r²SCAN single point with force-theorem magnetic anisotropy, continued from the converged state (18 atoms, 162 k-points, 1,296-point k-mesh for the non-self-consistent bands, spin-polarised): 5.5 min on 8 vCPUs (Intel Xeon).", "Together these used 48 vCPU-minutes."]}}